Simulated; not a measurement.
{"formula": "Mg6CoGa2", "space_group": "Imm2", "property": "relaxed structure and formation energy", "method": {"name": "r²SCAN", "program": "dft", "known_error": "On magnetic metals in our tests, it missed measured formation enthalpies by 0.08 eV per atom and volumes by 2% on average. Its competing phases and elements may have used any of our builds. Put on one zero, their energies agreed within 0.13 meV per atom in nine of ten, but about one magnetic run in fifty ended in another state."}, "notes": ["A learned potential took the relaxation's first steps, and DFT finished it. No distortion of lower symmetry was looked for, except any that an order of spins or orbitals brings, so the crystal may be unstable against one.", "The hull is built from a list of measured and predicted phases of these elements, in the same method. Most of those were relaxed by a learned potential and then loosely by DFT, which in a few left the potential's cell as it was.", "In our tests the cohesive energies of 22 transition metals missed by 0.4 eV per atom on average, and a compound carries its elements' errors in proportion.", "The states at the Fermi level are averaged over about 0.1 eV.", "A label such as Mg1 counts that element's sites, in the structure's order.", "The formation energy is relative to hcp Mg, ferromagnetic fcc Co (lower in r²SCAN than its usual form) and α-Ga.", "Our list of phases has no other structure of this formula, so none was compared.", "r²SCAN puts the magnetic metals Cr, Fe and Co too low in energy beside many of their compounds, so one that has been made can seem unstable, most of all where that element is among its competing phases. In our tests, the formation energies of CoSb, Co₂P, Zr₂Co, HfCo₂, FeGe, FeSi and Cr₃Si lay about 0.1 to 0.2 eV per atom above measured ones, but those of Pt's alloys with Cr or Fe (CrPt₃, FePt, FePt₃ and Fe₃Pt) lay about as far below.", "r²SCAN can give a metal moments that are too large, or that the real one lacks, and can choose the wrong order."], "caution": "Some of these results are doubtful; see the notes after them.", "structure": {"cell": {"a": 6.278, "b": 13.57, "c": 7.863}, "sites": [["Mg", "2a", 0, 0, 0], ["Mg", "2b", 0, 0.5, 0.4487], ["Mg", "4c", 0.2443, 0, 0.3383], ["Mg", "4d", 0, 0.1487, 0.558], ["Mg", "4d", 0, 0.3778, 0.0822], ["Mg", "8e", 0.2408, 0.1843, 0.8888], ["Co", "4c", 0.1823, 0, 0.7046], ["Ga", "4d", 0, 0.173, 0.2026], ["Ga", "4d", 0, 0.3399, 0.7055]], "relaxed_in": "r²SCAN", "before_relaxation": {"source": "a calculated one from the Alexandria database", "space_group": "P-62m", "cell": {"a": 7.923, "c": 3.122}, "sites": [["Mg", "3f", 0.3687, 0, 0], ["Mg", "3g", 0.738, 0, 0.5], ["Co", "1a", 0, 0, 0], ["Ga", "2d", "1/3", "2/3", 0.5]]}}, "values": {"formation_energy_eV_per_atom": -0.057, "energy_above_hull_meV_per_atom": 66, "cohesive_energy_eV_per_atom": 2.35, "band_gap_eV": 0.0, "states_at_fermi_level_per_eV_per_atom": 0.35, "unenhanced_sommerfeld_coefficient_mJ_per_K2_per_mol_of_atoms": 0.84, "density_g_per_cm3": 3.41, "volume_Å3_per_atom": 18.61, "magnetic_order": "ferromagnetic", "kind_of_order_is_decided_in_this_method": false, "net_moment_μB_per_formula_unit": 0.96, "dimensions_of_bonding": 3, "is_polar": true, "nearest_neighbours_Å": {"Co–Co": 2.29, "Mg–Co": 2.59, "Mg–Ga": 2.81}, "neighbours": {"Mg1 and Mg4": "2 Co at 2.59 Å, 2 Ga at 2.81 to 2.84 Å and 8 Mg at 3.05 to 3.17 Å [anticuboctahedron]", "Mg2 and Mg5": "2 Co at 2.77 Å, 2 Ga at 2.94 to 3.01 Å and 10 Mg at 3.00 to 3.46 Å", "Mg3 and Mg6": "4 Ga at 2.90 to 3.00 Å, 1 Co at 2.91 Å and 8 Mg at 3.00 to 3.46 Å", "Co": "1 Co at 2.29 Å and 9 Mg (3 at 2.59, 3 at 2.77 and 3 at 2.91 Å)", "Ga1": "9 Mg at 2.81 to 3.00 Å and 2 Ga at 3.14 Å", "Ga2": "9 Mg at 2.84 to 3.01 Å and 2 Ga at 3.14 Å"}, "lowest_mixture_of_other_formulas": [{"formula": "Mg5Ga2", "space_group": "Ibam", "share_of_atoms": 0.648, "formation_energy_eV_per_atom": -0.142, "structure_is_from": "the Materials Project"}, {"formula": "Mg2Co3Ga", "space_group": "R-3m", "share_of_atoms": 0.222, "formation_energy_eV_per_atom": -0.141, "structure_is_from": "our own calculations"}, {"formula": "Mg", "share_of_atoms": 0.13}], "energy_above_that_mixture_meV_per_atom": 66}, "notes_on_the_results": {"notes": ["The crystal's relaxation began in space group P-62m with 9 atoms in the primitive cell, and didn't keep that symmetry.", "The magnetic order is undecided, since an order that lay near or below parallel spins in rougher runs has no final run on this structure."]}, "run_times": {"relaxation_and_ground_state": ["The learned potential PET-OMat, first guess at the structure, which DFT may not use (9 atoms): 7 s on 4 vCPUs (Intel Xeon).", "r²SCAN single point, 8 runs (9 atoms): from 6 s (63 k-points, spin-polarised) to 55 s (784 k-points, spin-polarised) on 4 vCPUs (AMD EPYC), summing to 3.0 min.", "r²SCAN single point, 10 runs (spin-polarised): from 12 s (18 atoms, 150 k-points, light settings) to 4.0 min (36 atoms, 256 k-points) on 16 vCPUs (AMD EPYC), summing to 13 min.", "r²SCAN relaxation, 6 runs (spin-polarised): from 33 s (9 atoms, 300 k-points, 9 steps) to 3.1 min (36 atoms, 63 k-points, 9 steps) on 16 vCPUs (AMD EPYC), summing to 6.7 min.", "r²SCAN single point (36 atoms, 75 k-points, spin-polarised, light settings): 42 s on 16 vCPUs (AMD EPYC).", "r²SCAN single point with band energies (18 atoms, 256 k-points, bands at 215 k-points, spin-polarised): 2.5 min on 16 vCPUs (AMD EPYC).", "Together these used 6.4 vCPU-hours."]}}